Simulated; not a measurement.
{"reaction": "GaMe2Ph → GaMe2 + Ph", "what": "Loss of Ph from dimethyl(phenyl)gallium as a radical, in the gas", "ligands": {"Me": "methyl", "Ph": "phenyl"}, "about": "Each species is calculated as one uncharged molecule in vacuum, in its lowest form found, whatever its form in a real solid, liquid or vapour. Molecules are chosen to fill series, and some have never been made.", "series": ["Loss of Ph from MMe2Ph as a radical, in the gas", "Loss of X from GaMe2X as a radical, in the gas", "Loss of Ph from GaPhZ2 as a radical, in the gas"], "method": {"program": "The DFT code, in Gaussian basis sets, with all electrons and scalar relativity (X2C).", "structures": "Shapes, conformers and spins were searched with the learned potential OrbMol-v2. The lowest few of each spin were then relaxed in PBE0-D3(BJ), which also gave the harmonic vibrations. That used x2c-TZVPPall on C and H, and the energies' basis on other atoms.", "energies": "Single points on those structures, each with a search for lower electronic states, in x2c-TZVPPall (quadruple zeta from K on) with added diffuse functions, and with no counterpoise correction. Open shells are unrestricted, and so is a singlet where that lowers it. Each species has the spin that is lowest in ωB97M-V, which is the main method. ωB97M(2) is a double hybrid.", "CCSD(T)": "On restricted Hartree–Fock orbitals, in x2c-TZVPPall, plus MP2's change on going to x2c-QZVPPall with added diffuse functions. Hf to Hg instead have cc-pwCVTZ-PP and cc-pwCVQZ-PP, with core potentials. The valence is correlated, with any shells just under it, and the rest is frozen. It isn't extrapolated to a complete basis.", "thermal_terms": "An ideal gas at 1 bar, of rigid rotors with PBE0-D3(BJ)'s unscaled harmonic vibrations. The entropy of modes under about 100 cm⁻¹ is damped by Grimme's formula. Only one conformer counts, so entropies and free energies of floppy molecules are rough. All the methods share these terms, and the spin–orbit shift.", "charges_and_bond_orders": "Intrinsic charges and spin populations come from the DFT code's own form of intrinsic atomic orbitals, and bond orders are Wiberg–Mayer indices in similar orbitals.", "spin_orbit_coupling": "Only degenerate radicals' first-order lowering is counted, from their PBE0 orbitals, or for a free atom from the DFT code's built-in PBE atom."}, "check_against_measurements": "This reaction counts as unchecked, as the check had too few cases like it. On 36 measured main-group bond enthalpies (nearly all to H, halogens or alkyls, and none of them to Ga or In), ωB97M-V is off by a mean of 10 kJ/mol (3.1%), and passes the marks that were set beforehand.", "check_of_the_search": "Of 139 random reactions that were searched again, with 2.5 times the effort and other random starts, 0 of 263 species and 2 of 32 saddles came out over 4 kJ/mol lower. The largest fall in a barrier was 41 kJ/mol (13%). The reaction enthalpies moved by a mean of 0.1 kJ/mol (0.04%). That leaves out 1 whose repeat hadn't ended.", "products_less_reactants": {"enthalpy_at_298_K_kJ_per_mol": {"ωB97M-V": 365.8, "PBE0-D3(BJ)": 352.0, "r²SCAN-D4": 336.3, "ωB97M(2)": 373.1, "CCSD(T)": 371.2}, "agreement": "The 5 values agree on its sign. They span 37 kJ/mol, or 10% of ωB97M-V's.", "its_parts_kJ_per_mol": {"ωB97M-V electronic energy": 376.5, "spin–orbit shift": 0.0, "PBE0-D3(BJ) zero-point energy": -10.9, "heating to 298 K": 0.3}, "PBE0-D3(BJ)_entropy_at_298_K_J_per_mol_K": 177, "ωB97M-V_Gibbs_energy_at_1_bar_kJ_per_mol": {"298 K": 313, "500 K": 275, "700 K": 237}, "D3(BJ)_dispersion's_part_of_PBE0's_value_kJ_per_mol": 11.3}, "the_broken_bond_in_PBE0-D3(BJ)": {"ligand": "Ph", "distances_Å": {"Ga–C": 1.955}, "bond_order": 0.85, "relaxed_force_constant_N_per_m": 240, "ligand's_intrinsic_charge_e": -0.29, "ligand's_Bader_charge_e": -0.46, "electronic_energy_to_part_the_unrelaxed_fragments_kJ_per_mol": 379, "their_relaxation_afterwards_kJ_per_mol": {"the rest": -2, "the ligand": -14}}, "ceilings_on_the_rate": {"method": "A rough ceiling, as no path was searched: the equilibrium constant, times the rate at which the two products would rejoin if every collision of hard spheres 5 Å across did so, and at most kT/h. A barrier to rejoining, a change of spin or the need to line up makes the real rate lower, perhaps by powers of ten. It's the forward rate alone, in the high-pressure limit, so a small molecule at a reactor's pressure can be far slower, and a surface far faster. The rates aren't checked against measurements, and an error of 10 kJ/mol changes one 8-fold at 300 °C. The methods share their entropies, whose error can be tenfold too, and isn't in the spread.", "200 °C": {"log10_of_the_rate_per_s": {"ωB97M-V": -21.2, "PBE0-D3(BJ)": -19.6, "r²SCAN-D4": -17.9, "ωB97M(2)": -22.0, "CCSD(T)": -21.8}, "spread_across_methods_in_powers_of_ten": 4.1, "in_ωB97M-V": {"set_by": "the products' parting", "ΔH_kJ_per_mol": 364, "log10_of_the_prefactor_of_exp(−ΔH/RT)_per_s": 19.0}}, "300 °C": {"log10_of_the_rate_per_s": {"ωB97M-V": -14.1, "PBE0-D3(BJ)": -12.8, "r²SCAN-D4": -11.4, "ωB97M(2)": -14.8, "CCSD(T)": -14.6}, "spread_across_methods_in_powers_of_ten": 3.4, "in_ωB97M-V": {"set_by": "the products' parting", "ΔH_kJ_per_mol": 363, "log10_of_the_prefactor_of_exp(−ΔH/RT)_per_s": 19.0}}, "400 °C": {"log10_of_the_rate_per_s": {"ωB97M-V": -9.1, "PBE0-D3(BJ)": -8.1, "r²SCAN-D4": -6.8, "ωB97M(2)": -9.7, "CCSD(T)": -9.6}, "spread_across_methods_in_powers_of_ten": 2.9, "in_ωB97M-V": {"set_by": "the products' parting", "ΔH_kJ_per_mol": 362, "log10_of_the_prefactor_of_exp(−ΔH/RT)_per_s": 19.0}}}, "species": [{"species": "GaMe2Ph", "name": "dimethyl(phenyl)gallium", "formula": "C8H11Ga", "spin": "singlet", "starts_relaxed": {"by the learned potential": 24, "by DFT, until clearly higher": 1}, "in_PBE0-D3(BJ)": {"bonds_to_the_centre": [{"ligand": "Me", "count": 2, "distances_Å": {"Ga–C": 1.96}, "bond_order": 0.89, "relaxed_force_constant_N_per_m": 230, "ligand's_intrinsic_charge_e": -0.31}, {"ligand": "Ph", "count": 1, "distances_Å": {"Ga–C": 1.955}, "bond_order": 0.85, "relaxed_force_constant_N_per_m": 240, "ligand's_intrinsic_charge_e": -0.29}], "angles_degrees": {"C–Ga–C": [118, 124]}, "centre's_charge_e": {"intrinsic": 0.9, "Bader": 1.32}, "dipole_moment_D": 0.04, "highest_filled_level_eV": -7.24, "orbital_gap_eV": 6.11, "zero_point_energy_kJ_per_mol": 424.6, "entropy_at_298_K_J_per_mol_K": 433, "strongest_harmonic_infrared_bands_[cm⁻¹,km/mol]": [[588, 48], [720, 90], [767, 98], [1115, 41], [3144, 32]], "atoms_Å": "Ga 0.000 0.000 0.000; C 0.271 0.317 1.915; H 1.244 0.781 2.091; H 0.267 -0.631 2.461; H -0.499 0.960 2.342; C -1.514 0.721 -1.016; H -2.218 1.261 -0.383; H -2.052 -0.082 -1.525; H -1.155 1.404 -1.790; C 1.188 -1.347 -2.319; C 2.117 -2.123 -2.998; C 3.197 -2.663 -2.314; C 3.344 -2.425 -0.955; C 2.410 -1.647 -0.286; C 1.314 -1.092 -0.951; H 0.349 -0.933 -2.870; H 2.001 -2.308 -4.059; H 3.924 -3.270 -2.841; H 4.186 -2.847 -0.419; H 2.541 -1.470 0.777"}}, {"species": "GaMe2", "name": "dimethylgallium", "formula": "C2H6Ga", "spin": "doublet", "⟨S²⟩_in_ωB97M-V": 0.752, "starts_relaxed": {"by the learned potential": 16, "by DFT, until clearly higher": 1}, "in_PBE0-D3(BJ)": {"bonds_to_the_centre": [{"ligand": "Me", "count": 2, "distances_Å": {"Ga–C": 1.987}, "bond_order": 0.91, "relaxed_force_constant_N_per_m": 194, "ligand's_intrinsic_charge_e": -0.29}], "angles_degrees": {"C–Ga–C": [119]}, "centre's_charge_e": {"intrinsic": 0.59, "Bader": 0.81}, "centre's_intrinsic_spin_population": 0.76, "dipole_moment_D": 0.6, "highest_filled_level_eV": -4.92, "orbital_gap_eV": 3.0, "zero_point_energy_kJ_per_mol": 183.1, "entropy_at_298_K_J_per_mol_K": 323, "strongest_harmonic_infrared_bands_[cm⁻¹,km/mol]": [[501, 15], [542, 47], [774, 46], [3034, 21], [3117, 23]], "atoms_Å": "Ga 0.000 0.000 0.000; C -1.288 1.513 0.033; H -2.284 1.221 0.361; H -0.901 2.288 0.702; H -1.352 1.936 -0.973; C 1.880 0.365 -0.533; H 2.501 -0.528 -0.547; H 2.306 1.087 0.170; H 1.880 0.819 -1.527"}}, {"species": "Ph", "name": "phenyl radical", "formula": "C6H5", "smiles": "[c]1ccccc1", "spin": "doublet", "⟨S²⟩_in_ωB97M-V": 0.759}], "run_times": ["search over shapes, conformers and spins, with the learned potential OrbMol-v2, 3 runs (9 to 20 atoms): 17 to 80 s each on 4 vCPUs (AMD EPYC).", "PBE0-D3(BJ) relaxations and vibrations, in the DFT code (20 atoms): 187 s on 8 vCPUs (AMD EPYC).", "single points in four functionals, with PBE0's charges and bond orders, in the DFT code (20 atoms): 147 s on 8 vCPUs (AMD EPYC).", "PBE0-D3(BJ) relaxations and vibrations, in the DFT code, 2 runs (9 to 11 atoms): 28 to 87 s each on 4 vCPUs (AMD EPYC).", "single points in four functionals, with PBE0's charges and bond orders, in the DFT code, 2 runs (9 to 11 atoms): 41 to 61 s each on 4 vCPUs (AMD EPYC).", "CCSD(T) in a triple-zeta basis, and MP2 in a quadruple-zeta one, in the DFT code (20 atoms): 308 s on 32 vCPUs (AMD EPYC).", "CCSD(T) in a triple-zeta basis, and MP2 in a quadruple-zeta one, in the DFT code (9 atoms): 42 s on 8 vCPUs (AMD EPYC).", "CCSD(T) in a triple-zeta basis, and MP2 in a quadruple-zeta one, in the DFT code (11 atoms): 76 s on 16 vCPUs (AMD EPYC).", "PBE0-D3(BJ) single points of the two unrelaxed fragments, in the DFT code (9 atoms): 11 s on 4 vCPUs (AMD EPYC)."]}